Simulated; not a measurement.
{"step": "CH2CHC(O)CHCHC* → CH2CHC(O)CHCC* + H*", "face": "Rh(211)", "about": "Part of a network of reactions for the thermal atomic layer deposition of Rh on itself. The slab was cut from the crystal at rev-vdW-DF2's lattice (a = 3.811 Å), and is 8.4 Å thick, with its lowest 50% of atoms held. It has (111) terraces three atoms wide, between (100) steps. In rev-vdW-DF2's tests of this slab with Cl, CO and an adatom, a finer k-mesh than the energies' moved an energy of adsorption by up to 0.02 eV (1.3%), a wider cell (where the site was the same) by 0.006 eV (0.4%), and more held layers by 0.03 eV (1.7%), where the percentages are of those energies' mean size. The clean slab has no moment in rev-vdW-DF2, but r²SCAN+rVV10 has a magnetic state that is 2 meV an atom lower, which isn't used.", "method": "Plane-wave PAW DFT in our DFT code. rev-vdW-DF2 made the structures and vibrations, from starts that learned potentials proposed, and r²SCAN+rVV10, optB88-vdW and RPBE are single points on those structures. optB88-vdW is close kin to rev-vdW-DF2, so their agreement shows little, and RPBE has no dispersion, so it binds large fragments too weakly. A star marks what is adsorbed. Each fragment is alone in its cell on a clean face, where a film that grows is crowded and rough. Energies are electronic, with no zero-point energy unless they say so. The slab is Rh72, with its lowest 36 atoms held, in a cell of 1.07 nm² by 25 Å, with a dipole correction. Its k-mesh is 2×2 shifted for structures and 3×3 for energies, which are extrapolated from a Gaussian smearing of 0.2 eV. Each energy had a search for lower electronic states. rev-vdW-DF2's also tested for a magnet, and the other methods have spin only where it found one. Wavenumbers are with the slab held still, so by the reduced mass the stretch of a bond to one of its atoms is too low, by up to about half where that atom is much the lighter. Reactants and products are each at their lowest found, and apart, from runs that aren't among those timed here. Atoms count as bonded within 1.22 times the sum of their covalent radii plus 0.1 Å, and hollows of different stacking aren't told apart.", "search": "The learned potential PET-MAD began 18 scans and 40 guesses with the bonds half made, and refined the lowest, which it also tried at 24 other places. Another learned potential climbed from 32 copies of the lowest tops. DFT tried 4 of the lowest paths, and a lower one may exist. Moves between sites and conformers are taken to be faster than the step. One calculator jumped between all these structures, which is the likely cause of any warning on its trajectory's energy.", "known_errors": ["Against 15 barriers of small molecules on Ru, Rh, Ir and NiAl, derived from measurements (three are those of functionals that match molecular beams, one of them RPBE), the mean absolute error was 0.41 eV (46% of the mean size) in rev-vdW-DF2, 0.50 (55%) in r²SCAN+rVV10, 0.35 (39%) in optB88-vdW and 0.16 (18%) in RPBE. On average rev-vdW-DF2 put the 7 from the gas 0.56 eV (77%) too low, the 5 splittings on the surface 0.29 eV (31%) too low and the 3 recombinations 0.28 eV (22%) too high. In rev-vdW-DF2, 29 differences between them of over 0.2 eV (0.87 on average) were 58% off, and 86% had the right sign. So rev-vdW-DF2 missed our pass mark (0.2 eV and 25%, with differences under 50% off and 85% right in sign). RPBE met it. Trends between faces are barely tested. No measured case had a halogen, a precursor or a large ligand, or was on Mo or a silicide.", "A random 162 steps were searched again on PET-MAD alone, about three times as hard and from another seed. In rev-vdW-DF2 its top was over 0.1 eV lower (about 14% of a typical barrier) in 24, and that much higher in 11. Only 10 of the lower ones were converged saddles that lead to the products, and those were at most 0.5 eV lower.", "As a test of the program alone, VASP made r²SCAN+rVV10 single points on the same structures for 1099 steps of smaller fragments without spin. Its barriers differed from our DFT code's by a mean 0.004 eV (0.6% of their mean size), and by at most 0.03."], "outcome": "The top is a saddle that was converged on DFT's forces, with a negative curvature along its mode. DFT relaxations from its two sides gave the structures before and after it. Those could stop at 0.05 eV/Å, so either may be a shelf and no true minimum.", "top_above_the_reactants_eV": {"rev-vdW-DF2": 0.79, "r²SCAN+rVV10": 0.83, "optB88-vdW": 0.82, "RPBE": 0.69, "range": "0.14 eV, 18% of their mean size (0.04 eV without RPBE)"}, "reaction_energy_eV": {"rev-vdW-DF2": 0.11, "r²SCAN+rVV10": -0.03, "optB88-vdW": 0.26, "RPBE": 0.15, "range": "0.29 eV, 211% of their mean size (0.29 eV without RPBE)", "signs": "too near zero to tell"}, "rates": {"about": "By transition-state theory, at kT/h over the highest in free energy of the top and the two sides, with no tunnelling, diffusion or count of equivalent paths. Where two fragments meet, a constant is per site, and is to be multiplied by both coverages. The adsorbate's atoms vibrate harmonically on a rigid slab, with imaginary modes and those under 50 cm⁻¹ raised to that, which understates the entropy of what is loosely bound.", "°C": [200, 300, 400], "forward": {"rev-vdW-DF2_zero_point_change_to_the_top_eV": -0.15, "rev-vdW-DF2_prefactor_over_the_top_at_300_°C_per_s": "1.6e+13", "log10_rate_constant_per_s": {"rev-vdW-DF2": [6.3, 7.6, 8.5], "r²SCAN+rVV10": [5.8, 7.2, 8.2], "optB88-vdW": [5.9, 7.3, 8.2], "RPBE": [7.4, 8.4, 9.2], "range": [1.6, 1.2, 1.0], "range_without_RPBE": [0.5, 0.4, 0.3]}}, "backward": {"rev-vdW-DF2_zero_point_change_to_the_top_eV": 0.02, "rev-vdW-DF2_prefactor_over_the_top_at_300_°C_per_s": "5.6e+12", "log10_rate_constant_per_s": {"rev-vdW-DF2": [5.2, 6.6, 7.5], "r²SCAN+rVV10": [3.3, 5.0, 6.1], "optB88-vdW": [6.5, 7.6, 8.4], "RPBE": [6.8, 7.8, 8.6], "range": [3.5, 2.8, 2.5], "range_without_RPBE": [3.2, 2.6, 2.3]}}}, "in_rev-vdW-DF2": {"apart": {"CH2CHC(O)CHCHC*": "C to 3 Rh; C to 1 Rh (×5); O to 1 Rh", "CH2CHC(O)CHCC*": "C to 4 Rh; C to 2 Rh (×2); C to 1 Rh (×2); O to 1 Rh", "H*": "H to 2 Rh"}, "along_the_path": {"before": {"eV_against_the_top_on_the_structures_mesh": -0.76, "parting_C2–H3_Å": 1.1, "bonded": "C to 3 Rh; C to 1 Rh (×4); O to 1 Rh"}, "top": {"eV_against_the_top_on_the_structures_mesh": 0.0, "parting_C2–H3_Å": 1.68, "bonded": "C to 3 Rh; C to 2 Rh; H to 1 Rh; C to 1 Rh (×3); O to 1 Rh"}, "after": {"eV_against_the_top_on_the_structures_mesh": -0.66, "parting_C2–H3_Å": 3.04, "bonded": "C to 3 Rh; C to 2 Rh; H to 2 Rh; C to 1 Rh (×3); O to 1 Rh"}}, "at_the_top": {"bonds_to_the_slab_Å": {"C1–Rh(s)": [1.98, 1.99, 2.04], "C2–Rh(s)": [2.12, 2.17], "H3–Rh(s)": [1.62], "C4–Rh(s)": [2.11], "O7–Rh(s)": [2.26], "C8–Rh(s)": [2.18], "C10–Rh(s)": [2.14]}, "own_bonds_Å": {"C1–C2": 1.43, "C2–C4": 1.44, "C4–C6": 1.5, "C6–O7": 1.27, "C6–C8": 1.47, "C8–C10": 1.42}, "bader_charge_e": -0.8, "bader_charges_e": {"C1": -0.3, "C2": -0.16, "C4": -0.09, "C6": 0.83, "O7": -1.1, "C8": -0.09, "C10": -0.1}, "work_function_eV": {"clean": 5.15, "with_it": 4.75}, "d_band_centre_of_the_bonded_atoms_when_clean_eV": -1.75, "largest_move_of_a_slab_atom_Å": 0.22, "wavenumbers_cm-1": "842i 97 141 178 197 319 332 369 393 405 411 450 514 523 545 621 659 704 757 851 872 895 952 1001 1151 1179 1259 1295 1335 1416 1452 1784 3030 3050 3052 3109", "structure_Å": "C1 0.00 0.00 0.01; C2 -0.59 -0.91 0.94; H3 -2.05 -0.38 1.58; C4 0.13 -1.85 1.77; H5 -0.36 -2.30 2.63; C6 1.61 -1.99 1.65; O7 2.34 -1.00 1.34; C8 2.22 -3.31 1.85; H9 3.31 -3.28 1.90; C10 1.53 -4.50 2.24; H11 2.12 -5.31 2.67; H12 0.49 -4.48 2.54; Rh(s) -1.25 0.64 -1.39; Rh(s) 0.89 -1.11 -1.44; Rh(s) 1.20 1.46 -0.59; Rh(s) -0.53 -2.88 0.04; Rh(s) -2.57 -1.04 0.18; Rh(s) 3.32 -0.31 -0.59; Rh(s) 1.62 -4.46 0.10"}}, "run_times": ["a search for a fragment's poses with the learned potential PET-MAD (84 atoms): 842 s on 16 vCPUs (Intel Xeon).", "a search for a step's saddles with the learned potential PET-MAD (84 atoms): 501 s on 16 vCPUs (Intel Xeon).", "rev-vdW-DF2 search for a saddle and its ends in our DFT code, with the learned potential PET-MAD choosing the steps, 2 runs (84 atoms): 787 to 1,074 s each on 16 vCPUs (AMD EPYC, Intel Xeon).", "rev-vdW-DF2 relaxation of a slab in our DFT code (72 atoms): 34 s on 16 vCPUs (AMD EPYC).", "rev-vdW-DF2 single point on a slab in our DFT code, with a search for lower electronic states, 3 runs (72 to 84 atoms): 25 to 1,071 s each on 16 vCPUs (AMD EPYC, Intel Xeon).", "r²SCAN+rVV10 single point on a slab in our DFT code, with a search for lower electronic states, 2 runs (72 to 84 atoms): 122 to 847 s each on 16 vCPUs (AMD EPYC, Intel Xeon).", "optB88-vdW single point on a slab in our DFT code, with a search for lower electronic states, 2 runs (72 to 84 atoms): 38 to 71 s each on 16 vCPUs (AMD EPYC).", "RPBE single point on a slab in our DFT code, with a search for lower electronic states, 2 runs (72 to 84 atoms): 29 to 61 s each on 16 vCPUs (AMD EPYC, Intel Xeon).", "searches for saddles and their ends with a learned potential, and not DFT (84 atoms): 19 s on one shared H100.", "rev-vdW-DF2 force constants of an adsorbate by finite differences in our DFT code, 2 runs (84 atoms): 689 to 2,572 s each on 16 vCPUs (AMD EPYC, Intel Xeon)."]}